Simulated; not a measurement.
{"formula": "TiAs", "space_group": "P6_3/mmc", "property": "electric field gradients and quadrupole couplings", "method": {"name": "r²SCAN", "program": "dft", "known_error": "In our tests on 74 crystals, 83 quadrupole couplings of various elements lay typically 10% from the measured ones, and within 25% four times in five, though small ones can be far off."}, "notes": ["The gradients are for atoms at rest. Vzz is the tensor's principal value of largest size. A coupling is the size of eQVzz/h, for the isotope's tabulated quadrupole moment Q (Stone, IAEA, INDC(NDS)-0833, 2021). A site's number counts its element's sites in the structure's order."], "caution": "Some of these results are doubtful; see the notes after them.", "structure": {"cell": {"a": 3.642, "c": 12.029}, "sites": [["Ti", "4f", "1/3", "2/3", 0.6175], ["As", "2a", 0, 0, 0], ["As", "2c", "1/3", "2/3", 0.25]], "relaxed_in": "r²SCAN", "starting_structure": "a calculated one from the Materials Project"}, "values": {"sites": {"Ti": {"Vzz_1e21_V_per_m2": -1.76, "asymmetry": 0.0, "isotope": "49Ti", "quadrupole_coupling_size_MHz": 10.5, "highest_NQR_line_MHz": 2.26}, "As1": {"Vzz_1e21_V_per_m2": 2.44, "asymmetry": 0.0, "Vzz_axis": "along c", "isotope": "75As", "quadrupole_coupling_size_MHz": 18.3, "highest_NQR_line_MHz": 9.17}, "As2": {"Vzz_1e21_V_per_m2": -1.56, "asymmetry": 0.0, "Vzz_axis": "along c", "isotope": "75As", "quadrupole_coupling_size_MHz": 11.7, "highest_NQR_line_MHz": 5.86}}}, "ground_state": {"method": "r²SCAN", "program": "dft", "energy_above_hull_meV_per_atom": 0, "magnetic_order": "none"}, "notes_on_the_results": {"notes": ["By Löwdin's projections, As1's p orbital along the axis of Vzz holds 1.31 electrons, and the two across it 1.33 each on average; As2's p orbital along the axis of Vzz holds 1.33 electrons, and the two across it 1.29 each on average. These counts move charge from anions to cations, so they compare only between sites with like neighbours, and to about 0.03 electron. So small an imbalance says little about the gradient.", "At Ti, a coarser mesh of k-points may change the gradient by up to a quarter, or by 0.04 × 10²¹ V/m² where it is small."]}, "run_times": {"this_property": ["r²SCAN single point with electric field gradients (8 atoms, 3,388 k-points): 11 s on 16 vCPUs (AMD EPYC).", "r²SCAN single point with electric field gradients (8 atoms, 1,800 k-points): 11 s on 4 vCPUs (AMD EPYC).", "r²SCAN single point (8 atoms, 784 k-points): 9 s on 4 vCPUs (AMD EPYC).", "Together these used 4.3 vCPU-minutes."]}}